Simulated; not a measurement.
{"formula": "BAs", "space_group": "F-43m", "property": "the gap in a hybrid whose share of exact exchange follows the crystal's screening", "method": {"name": "a dielectric-dependent hybrid, starting from the crystal as relaxed in r²SCAN", "program": "dft", "run_in": "DD-r²SCANH with spin–orbit coupling", "in_general": "DD-r²SCANH is r²SCAN with a share 1/ε∞ of exact exchange at every range. Elements beyond Ni bring spin–orbit coupling, except beside some lanthanides. Zero-point motion, narrowing wide gaps by up to 1 eV, is omitted. Allowing for both, over 39 solids (Riemelmoser et al., 2026, Nat. Commun. 17, 8323) its mean error was 0.1 eV for gaps under 4.5 eV and 0.4 above. HSE06 rivals it only below 2 eV. The DFT code gives the permittivity and the levels, and our own scripts find the band edges among them.", "caveats": ["This hybrid has no fitted number, but its authors chose r²SCAN as its base by agreement with measured band gaps, and this crystal may have been among those compared."]}, "notes": ["The DFT code calculated the crystal as relaxed in r²SCAN, with no atom moved, in the dielectric-dependent hybrid DD-r²SCANH, which here is r²SCAN with 10.7% exact exchange at every range.", "That share is the inverse of the electronic permittivity, which by perturbation theory in r²SCAN is 9.32."], "values": {"band_gap_by_DD-r²SCANH_in_eV": 1.81, "excess_of_the_least_direct_gap_over_the_band_gap_by_DD-r²SCANH_in_eV": 2.0, "electronic_permittivity_by_r²SCAN": 9.32}, "structure": {"cell": {"a": 4.784}, "sites": [["B", "4a", 0, 0, 0], ["As", "4c", 0.25, 0.25, 0.25]], "relaxed_in": "r²SCAN", "starting_structure": "a measured one from the Crystallography Open Database"}, "notes_on_the_results": {"notes": ["Band gap in DD-r²SCANH, with spin–orbit coupling: 1.81 eV, indirect, from Γ to a point near k = (0.79, 0, 0). The least direct gap is 3.81 eV, at Γ. Without the coupling the band gap is 1.88 eV. Here k is in the reciprocal axes of the conventional cell."]}, "run_times": {"this_calculation": ["r²SCAN DFPT permittivity and Born charges with their ground state (2 atoms, 7×7×7 k-mesh, 8×8×8 k-mesh for the field's response in a reduced basis): 21 s on 4 vCPUs (Intel Xeon).", "r²SCAN-based global hybrid single point with band energies (2 atoms, 8×8×8 k-mesh, bands at 2 k-points): 5 s on 16 vCPUs (Intel Xeon).", "r²SCAN+SOC single point with band energies (2 atoms, 6×6×6 k-mesh, with a search for the band edges over many further k-points): 6 s on 4 vCPUs (Intel Xeon).", "r²SCAN-based global hybrid+SOC single point with band energies (2 atoms, 8×8×8 k-mesh, bands at 2 k-points): 1.8 min on 16 vCPUs (Intel Xeon).", "Together these used 32 vCPU-minutes."]}}